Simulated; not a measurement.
{"property": "hyperfine couplings of a paramagnetic defect, as ESR and ENDOR would see them", "host": "silicon", "formula": "Si", "defect": "Bi on a site of Si next to Te on a site of Si", "symbol": "Bi_Si–Te_Si", "charge": 0, "spin_S": "1/2", "method": "Every coupling is calculated by DFT, and not measured, in the plane-wave PAW program VASP 6.6.1 (a patched build), with the tensors as in Szász, Hornos, Marsman and Gali (Phys. Rev. B 88, 075202). Each is under its method's name: the screened hybrid HSE06; DD-PBE0, an unscreened hybrid with a share of 1/ε∞ = 0.089 of exact exchange (with ε∞ from HSE06 in our DFT code); the meta-GGA r²SCAN; or the GGA PBEsol. With less exact exchange a trapped carrier tends to spread further. The cell has 216 sites, on r²SCAN's lattice from our DFT code, with the Γ point alone, a cutoff of 400 eV and the PAW files Bi_d, Si_GW and Te_GW. The starting structure and the spin came from an earlier search over sites, shapes and spins, in r²SCAN and HSE06 in our DFT code. HSE06 relaxed it at that spin, aiming at forces under 0.05 eV/Å. Each method was then made self-consistent at that one structure and spin, from HSE06's orbitals. To show the one k-point's error, which is probably smaller in the hybrids, PBEsol was also run on a 2×2×2 Monkhorst–Pack mesh. It leaves out the frozen core's polarisation at Bi, Si and Te. No quadrupole coupling is given for Bi, as the field gradient there depends too much on the PAW file or on spin–orbit coupling. The calculation is scalar-relativistic, with no spin–orbit coupling, and so has no g shift and no orbital term. It has no vibrations either. Nuclear spins, moments and abundances are from EasySpin's table, after Stone (IAEA INDC(NDS)-0658 and 0650).", "lab_check": "For nuclei other than transition-metal guests' own, the method passed its check against 73 measured couplings of 45 centres: HSE06's median error in a coupling's size was 7%, with 65 within 30%. DD-PBE0's was 7%, r²SCAN's 10% and PBEsol's 19%. HSE06's median error in 16 measured quadrupole couplings' sizes was 8%, and 58 of 71 centres had the point group of their source's model. Signs weren't checked, and many of the measured values were read from abstracts or from others' tables. Another 8 measured centres have no finished calculation.", "known_error": "In tests in HSE06 on a few centres, the largest coupling of the atom with the most spin changed by up to 7% in a cell twice as large (5 centres, in SiC, AlN, Si₃N₄ and HfO₂), by up to 3% with a higher cutoff and finer grids (9 centres), and by under 1% when relaxed further (10). In the first two of those tests, weaker couplings changed by up to 11% and 6%. All of those were at the Γ point. For five more centres in smaller cells of InGaZnO₄, In₂O₃ and ZnO, three of them at a mean-value point, the higher cutoff and finer grids changed none by over 4%. In narrower gaps the spin reaches further, and the errors are larger: for Se⁺ in Si, in PBEsol, 512 sites on a mesh changed the nearest Si's coupling by about 20%, and a weaker one by over a factor of two. Each PAW file was tested on a few small radicals or free ions, against all-electron X2C in PySCF in the same functional, with the coupling's operator by our own code. Each isotope below has VASP's error in a for the worst test with s-like spin, and for the worst with pure p or d spin, whose a comes from polarisation alone, where there was such a test. Those errors are percentages of the all-electron HSE06 value, and a positive one lies on the side away from zero. With p or d spin, much of r²SCAN's and PBEsol's difference from HSE06 in a is this error in the core's treatment, so b and the atoms' spins compare the functionals more fairly. The field gradients weren't tested in that way. Quadrupole couplings of B, Zn, Ga, Ge and In may be somewhat off. Searching 61 defects again, with three times the random moves, found a lower state at 7 of their 183 stable charges (4%).", "definitions": "Couplings are for H = S·A·I, with the state's whole spin S, and include the sign of the isotope's magnetic moment. The isotropic part a is the contact term. The axial part b is half of the dipolar principal value of largest size, so an axial tensor has a + 2b along its axis and a − b across it. At g = 2, 28.0 MHz splits a line by 1 mT. Vzz is the electric field gradient's principal value of largest size, and η is |Vxx − Vyy|/|Vzz|. In the methods other than HSE06, b and Vzz are from the principal values whose axes lie nearest to HSE06's. An atom's spin is the net spin, in electrons, of all the space that is nearer to it than to any other atom, so a vacancy's is shared among its neighbours. The parts by angular momentum are those within its PAW sphere, which misses much of a diffuse orbital and can take in some of a neighbour's. Places are in Å from the defect's middle. They and the axes are in the Cartesian frame of the primitive cell below. A small v is a vacancy.", "notes": ["In HSE06 23% of the net spin lies on the half of the cell's atoms that are furthest from the defect and from its main spins, so its couplings probably depend on the cell's size."], "structure_in_HSE06": {"in_words": "One Bi lies on a 4-fold site of Si, with 3 Si at 2.62 to 2.63 Å and 1 Te at 3.21 Å. One Te lies between the sites, with 6 Si at 2.57 to 3.19 Å and 1 Bi at 3.21 Å. A 4-fold site of Si is empty, 2.15 Å from the Bi and 1.05 Å from the Te. Those two atoms are 3.21 Å apart.", "atoms_as_element_x_y_z_spin": ["Bi 1.03 -1.04 -1.02 0.01", "Te -0.81 0.83 0.81 0.03", "Si -1.78 -1.34 1.78 0.09", "Si 1.37 1.79 1.81 0.09", "Si -1.81 1.79 -1.37 0.09", "Si 2.64 -2.64 0.28 0.00", "Si -0.28 -2.64 -2.64 0.00", "Si 2.63 0.28 -2.63 0.00", "Si -3.03 3.02 0.21 0.01", "Si -0.21 3.02 3.03 0.01", "Si -3.03 0.21 3.03 0.01"]}, "spin_on_all_atoms_by_element": {"HSE06": {"Bi": 0.01, "Si": 0.96, "Te": 0.03}, "DD-PBE0": {"Bi": 0.01, "Si": 0.96, "Te": 0.03}, "r²SCAN": {"Bi": 0.01, "Si": 0.97, "Te": 0.03}, "PBEsol": {"Bi": 0.01, "Si": 0.96, "Te": 0.03}, "PBEsol on the mesh": {"Bi": 0.01, "Si": 0.96, "Te": 0.03}}, "isotopes": {"¹²⁵Te": {"I": "1/2", "γ/2π_MHz/T": -13.545, "natural_abundance_percent": 7.07, "tests_on_radicals": {"with s-like spin": {"all_electron_a_in_HSE06_MHz": -3150, "VASP's_error_percent": {"HSE06": -4, "r²SCAN": -17, "PBEsol": 0}}, "with pure p spin": {"all_electron_a_in_HSE06_MHz": 307, "VASP's_error_percent": {"HSE06": 92, "r²SCAN": 212, "PBEsol": 50}}, "VASP's_error_in_b_in_HSE06_percent": 3}}, "²⁰⁹Bi": {"I": "9/2", "γ/2π_MHz/T": 6.962, "Q_barn": -0.516, "natural_abundance_percent": 100.0, "tests_on_radicals": {"with s-like spin": {"all_electron_a_in_HSE06_MHz": 4787, "VASP's_error_percent": {"HSE06": 11, "r²SCAN": 16, "PBEsol": 15}}, "with pure p spin": {"all_electron_a_in_HSE06_MHz": -1416, "VASP's_error_percent": {"HSE06": 11, "r²SCAN": 11, "PBEsol": 9}}, "VASP's_error_in_b_in_HSE06_percent": 3}}, "²⁹Si": {"I": "1/2", "γ/2π_MHz/T": -8.465, "natural_abundance_percent": 4.6832, "tests_on_radicals": {"with s-like spin": {"all_electron_a_in_HSE06_MHz": -416, "VASP's_error_percent": {"HSE06": 1, "r²SCAN": -5, "PBEsol": 2}}, "with pure p spin": {"all_electron_a_in_HSE06_MHz": -145, "VASP's_error_percent": {"HSE06": 3, "r²SCAN": -15, "PBEsol": 8}}, "VASP's_error_in_b_in_HSE06_percent": -1}}}, "about_the_shells": "No symmetry was imposed on the runs. The approximate point group has those of the crystal's operations that keep the nearby atoms within 0.07 Å (0.2 Å in a flexible network, if its bonds match), and the main spins and their couplings within 15%, in HSE06 or on a mesh if one was run. Spins and tensors are averaged over it, since the supercell and its k-point often have less symmetry than the defect. Where they split like nuclei by more than that, the group found is too low. A shell is the nuclei of one element that lie about as far from the defect's middle and whose principal values match within about 5% of the largest, by symmetry or by chance. Its values are their mean, and its place, neighbours and axis are those of one of them. Only the defect's own atoms, those with the most spin and the most strongly coupled are given, and none that lies nearly as close to the defect's image in the next cell. The values are for one frozen structure, whose spin can be gathered on fewer atoms than ESR finds. A real centre that hops or tunnels between like distortions shows their average, and one on another of the host's sites may differ.", "approximate_point_group": "C3v", "shells": [{"nucleus": "¹²⁵Te", "count": 1, "role": "the defect's own", "place_Å": "-0.81 0.83 0.81", "from_the_nearest_atom_with_the_most_spin_Å": 2.57, "neighbours": "3 Si at 2.57 to 2.58 Å and 1 Bi at 3.21 Å", "spin_on_each_atom": {"HSE06": 0.029, "DD-PBE0": 0.031, "r²SCAN": 0.025, "PBEsol": 0.031, "PBEsol on the mesh": 0.034}, "spin_in_its_sphere_in_HSE06": {"s": 0.026, "d": 0.004}, "isotropic_a_MHz": {"HSE06": -2006, "DD-PBE0": -1779, "r²SCAN": -1868, "PBEsol": -1426, "PBEsol on the mesh": -1318}, "axial_b_MHz": {"HSE06": -53.8, "DD-PBE0": -46.0, "r²SCAN": -55.8, "PBEsol": -35.7, "PBEsol on the mesh": -38.3}, "principal_values_in_HSE06_MHz": [-2114, -1952, -1952], "axis_of_b_in_HSE06": "0.58 -0.58 -0.58"}, {"nucleus": "²⁰⁹Bi", "count": 1, "role": "the defect's own", "caution": "Some of these results are doubtful; see the notes after them.", "place_Å": "1.03 -1.04 -1.02", "from_the_nearest_atom_with_the_most_spin_Å": 3.99, "neighbours": "3 Si at 2.62 to 2.63 Å and 1 Te at 3.21 Å", "spin_on_each_atom": {"HSE06": 0.011, "DD-PBE0": 0.01, "r²SCAN": 0.01, "PBEsol": 0.009, "PBEsol on the mesh": 0.011}, "spin_in_its_sphere_in_HSE06": {"p": 0.002, "d": 0.001}, "isotropic_a_MHz": {"HSE06": -60.6, "DD-PBE0": -48.0, "r²SCAN": -37.5, "PBEsol": -29.5, "PBEsol on the mesh": -5.47}, "axial_b_MHz": {"HSE06": 3.32, "DD-PBE0": 3.21, "r²SCAN": 3.07, "PBEsol": 2.73, "PBEsol on the mesh": 5.47}, "principal_values_in_HSE06_MHz": [-64.0, -64.0, -54.0], "axis_of_b_in_HSE06": "0.58 -0.58 -0.58", "notes_on_the_results": {"caution": ["Between the one k-point and the mesh, PBEsol differs by over a third in this shell's largest hyperfine coupling, so every method is rough there."]}}, {"nucleus": "²⁹Si", "count": 3, "role": "the one with the most spin in HSE06", "place_Å": "1.37 1.79 1.81", "neighbours": "3 Si at 2.33 to 2.34 Å and 1 Te at 2.58 Å", "spin_on_each_atom": {"HSE06": 0.09, "DD-PBE0": 0.084, "r²SCAN": 0.092, "PBEsol": 0.07, "PBEsol on the mesh": 0.064}, "spin_in_its_sphere_in_HSE06": {"s": 0.002, "p": 0.03}, "isotropic_a_MHz": {"r²SCAN": -18.4, "PBEsol": -7.1, "PBEsol on the mesh": -10.4}, "axial_b_MHz": {"HSE06": -9.74, "DD-PBE0": -9.12, "r²SCAN": -10.4, "PBEsol": -7.54, "PBEsol on the mesh": -6.88}, "principal_values_in_HSE06_MHz": [-30.6, -1.41, -1.32], "axis_of_b_in_HSE06": "0.60 0.57 0.57"}, {"nucleus": "²⁹Si", "count": 3, "place_Å": "-5.70 5.70 0.22", "from_the_nearest_atom_with_the_most_spin_Å": 5.74, "neighbours": "4 Si at 2.34 to 2.36 Å", "spin_on_each_atom": {"HSE06": 0.005, "DD-PBE0": 0.005, "r²SCAN": 0.006, "PBEsol": 0.005, "PBEsol on the mesh": 0.006}, "spin_in_its_sphere_in_HSE06": {"s": 0.002, "p": 0.001}, "isotropic_a_MHz": {"PBEsol": -22.4, "PBEsol on the mesh": -16.7}, "axial_b_MHz": {"HSE06": -0.34, "DD-PBE0": -0.35, "r²SCAN": -0.38, "PBEsol": -0.34, "PBEsol on the mesh": -0.29}, "principal_values_in_HSE06_MHz": [-22.3, -21.3, -21.1], "axis_of_b_in_HSE06": "0.69 -0.69 -0.22"}, {"nucleus": "²⁹Si", "count": 6, "place_Å": "-0.21 -5.24 5.67", "from_the_nearest_atom_with_the_most_spin_Å": 5.72, "neighbours": "4 Si at 2.35 to 2.36 Å", "spin_on_each_atom": {"HSE06": 0.006, "DD-PBE0": 0.006, "r²SCAN": 0.007, "PBEsol": 0.006, "PBEsol on the mesh": 0.007}, "spin_in_its_sphere_in_HSE06": {"s": 0.002, "p": 0.001}, "isotropic_a_MHz": {"HSE06": -21.5, "r²SCAN": -20.7, "PBEsol": -21.3, "PBEsol on the mesh": -16.7}, "axial_b_MHz": {"HSE06": -0.32, "DD-PBE0": -0.31, "r²SCAN": -0.35, "PBEsol": -0.25, "PBEsol on the mesh": -0.34}, "principal_values_in_HSE06_MHz": [-22.2, -21.2, -21.2], "axis_of_b_in_HSE06": "0.73 -0.42 0.53"}, {"nucleus": "²⁹Si", "count": 3, "place_Å": "-0.22 5.66 0.22", "from_the_nearest_atom_with_the_most_spin_Å": 4.48, "neighbours": "4 Si at 2.36 Å", "spin_on_each_atom": {"HSE06": 0.002, "DD-PBE0": 0.003, "r²SCAN": 0.002, "PBEsol": 0.003, "PBEsol on the mesh": 0.004}, "spin_in_its_sphere_in_HSE06": {"s": 0.002}, "isotropic_a_MHz": {"HSE06": -21.3, "DD-PBE0": -21.7, "r²SCAN": -20.9, "PBEsol": -24.2, "PBEsol on the mesh": -19.2}, "axial_b_MHz": {"HSE06": 0.14, "DD-PBE0": 0.12, "r²SCAN": 0.17, "PBEsol": 0.1, "PBEsol on the mesh": 0.1}, "principal_values_in_HSE06_MHz": [-21.5, -21.4, -21.0], "axis_of_b_in_HSE06": "0.71 0.04 -0.71"}, {"nucleus": "²⁹Si", "count": 3, "place_Å": "5.24 0.21 0.21", "from_the_nearest_atom_with_the_most_spin_Å": 4.48, "neighbours": "4 Si at 2.36 Å", "spin_on_each_atom": {"HSE06": 0.002, "DD-PBE0": 0.002, "r²SCAN": 0.002, "PBEsol": 0.002, "PBEsol on the mesh": 0.003}, "spin_in_its_sphere_in_HSE06": {"s": 0.002}, "isotropic_a_MHz": {"PBEsol": -17.0, "PBEsol on the mesh": -12.3}, "axial_b_MHz": {"HSE06": -0.12, "DD-PBE0": -0.1, "r²SCAN": -0.14, "PBEsol": -0.07, "PBEsol on the mesh": -0.05}, "principal_values_in_HSE06_MHz": [-14.2, -13.8, -13.8], "axis_of_b_in_HSE06": "0.58 -0.58 -0.58"}, {"nucleus": "²⁹Si", "count": 3, "place_Å": "-4.32 -1.15 -1.15", "from_the_nearest_atom_with_the_most_spin_Å": 3.87, "neighbours": "4 Si at 2.35 to 2.36 Å", "spin_on_each_atom": {"HSE06": 0.011, "DD-PBE0": 0.011, "r²SCAN": 0.011, "PBEsol": 0.011, "PBEsol on the mesh": 0.01}, "spin_in_its_sphere_in_HSE06": {"s": 0.001, "p": 0.001, "d": 0.001}, "isotropic_a_MHz": {"HSE06": -7.81, "DD-PBE0": -6.35, "r²SCAN": -7.12, "PBEsol": -4.74, "PBEsol on the mesh": -4.85}, "axial_b_MHz": {"HSE06": -0.82, "DD-PBE0": -0.78, "r²SCAN": -0.94, "PBEsol": -0.67, "PBEsol on the mesh": -0.66}, "principal_values_in_HSE06_MHz": [-9.46, -7.05, -6.93], "axis_of_b_in_HSE06": "0.76 -0.46 -0.46"}], "agreement_between_methods": {"about": "Each is against HSE06. The overlap is 1 − Σ|s − s′|/Σ(|s| + |s′|) over all atoms, and is 1 where their spins are the same. The counts and the mean are over the shells above that have a principal value of 5 MHz or more in HSE06, and the mean is of the changes' sizes, in the principal value whose axis lies nearest to that of HSE06's largest.", "DD-PBE0": {"overlap_of_the_atoms'_spins": 0.98, "shells_with_the_same_sign_of_a": "8 of 8", "same_strongest_shell": true, "mean_change_in_the_largest_principal_value_percent": 9}, "r²SCAN": {"overlap_of_the_atoms'_spins": 0.98, "shells_with_the_same_sign_of_a": "8 of 8", "same_strongest_shell": true, "mean_change_in_the_largest_principal_value_percent": 11}, "PBEsol": {"overlap_of_the_atoms'_spins": 0.93, "shells_with_the_same_sign_of_a": "8 of 8", "same_strongest_shell": true, "mean_change_in_the_largest_principal_value_percent": 23}}, "host_crystal": {"space_group": "Fd-3m", "primitive_cell_Å": ["0.0000 2.7221 -2.7221", "-2.7221 -2.7221 0.0000", "0.0000 2.7221 2.7221"], "supercell_matrix": [[-3, -6, -3], [-3, 0, 3], [-3, 0, -3]], "nearest_image_Å": 16.3}, "run_times": ["a rough start in PBEsol or PBEsol+U, an HSE06 relaxation, and the couplings in HSE06 and then in the three other methods, and in PBEsol on a mesh, in VASP (216 atoms): 6,977 s on 32 vCPUs (AMD EPYC)."]}